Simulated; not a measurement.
{"material": "amorphous Si₃₉Zr₃₁Ta₃₀ oxide", "nominal_atomic_percent": {"O": 68.25, "Si": 12.38, "Ta": 9.52, "Zr": 9.84}, "how_its_cells_were_made": "The learned potential PET-MAD-S 1.6 cooled 6 melts of about 103 atoms (starting temperature 4400 to 4500 K) at 96 to 99 K/ps, with its pressure corrected to DFT's, to 45% of their starting temperature, and then to 300 K in a few ps. VASP, in r²SCAN+rVV10 without spin, then relaxed each glass's atoms and volume at 0 K. Springs kept the hot anions from pairing. So fast a quench leaves more disorder than a real glass has, and the composition may really crystallise or unmix.", "cells": 6, "density": {"method": "The volume that VASP's r²SCAN+rVV10 gave after the learned potential's quench.", "known_error": "It was 4% from the measured density (root mean square) in 45 oxide glasses and dense films.", "g_per_cm3": 4.85}, "thermal_conductivity": {"method": "Calculated by the harmonic theory of Allen and Feldman, in r²SCAN+rVV10 without spin, by our plane-wave PAW DFT code. That relaxed each cell's atoms again at its volume, to 0.003 eV/Å, and found its force constants by perturbation theory, at 500 eV and Γ. They were interpolated to 4×4×4 wavevectors, with the long-ranged forces of the Born charges. A mode's diffusivity sums its couplings to the others by the heat flux, and we gave that sum's delta function a Gaussian's standard deviation of 1.2 meV, which is four spacings of the lower half of the modes. The modes have Bose–Einstein statistics, and the structure is frozen at every temperature. Anharmonicity, the long free paths of sound waves, any electrons' heat and a film's interfaces are left out.", "known_error": "It usually reads low, and it failed its check on films. For about 55 bulk oxide glasses at room temperature, it gave a median 0.8 of the measured value, and 0.65 to 1.1 for eight in ten. About a quarter of those were measured as diffusivities, which we multiplied by our own heat capacities. For 19 oxide and nitride films the median was 0.8 too, but that range was 0.5 to 1.6, and it predicted the changes between one laboratory's films no better than assuming none. In–Zn and In–Ga–Zn oxides read 0.45 to 0.75, and no oxide of Hf or Zr could be checked. Other temperatures are nearly unchecked, and the cold values can be much lower still, as Si₃N₄'s was at 100 K.", "numerical_tests": "In tests on three to fourteen oxide cells each, other k-points, a higher cutoff or HSE06 moved the value at 300 K by under 2%. Twice the atoms moved Al₂O₃'s by 2%, and SiO₂'s by −1 ± 8%. VASP's force constants, with our own sum, agreed within 3% in two cells.", "at_300_k_w_per_m_k": 0.697, "its_standard_error_over_the_cells": 0.01, "by_cell_at_300_k_w_per_m_k": {"1": 0.698, "2": 0.683, "3": 0.685, "4": 0.725, "5": 0.647, "6": 0.743}, "thermal_diffusivity_at_300_k_mm2_per_s": 0.342, "by_temperature_w_per_m_k": {"100 K": 0.367, "150 K": 0.495, "200 K": 0.583, "250 K": 0.648, "300 K": 0.697, "400 K": 0.763, "500 K": 0.803, "600 K": 0.829}}, "minimum_thermal_conductivity": {"method": "Cahill and Pohl's formula, for comparison, with the speeds of sound from Voigt's averages of VASP's r²SCAN+rVV10 elastic constants. For those a learned potential proposed how the ions follow a strain.", "known_error": "For about 75 oxides and nitrides, the value at 300 K was a median 1.0 times the measured one, and 0.7 to 1.6 for eight in ten. Such cells' Young's moduli average about a fifth under the measured ones, so the speeds are probably a tenth low.", "longitudinal_and_transverse_speeds_km_per_s": [4.64, 2.59], "at_300_k_w_per_m_k": 0.86, "at_high_temperature_w_per_m_k": 0.94}, "thermodynamics": {"method": "Our harmonic sums over the same r²SCAN+rVV10 modes of our DFT code, at constant volume.", "known_error": "They weren't checked against measurements. They leave out anharmonicity, expansion, the glass transition and the configurational entropy.", "heat_capacity_j_per_g_k": {"100 K": 0.169, "150 K": 0.255, "200 K": 0.324, "250 K": 0.378, "300 K": 0.42, "400 K": 0.48, "500 K": 0.517, "600 K": 0.541}, "vibrational_entropy_at_300_k_j_per_k_and_mole_of_atoms": 17.8, "zero_point_energy_mev_per_atom": 82.8}, "vibrations": {"method": "Our sums over the same harmonic r²SCAN+rVV10 modes and Allen–Feldman diffusivities of our DFT code, with the cells pooled. A participation ratio is 1 where all atoms share a mode's energy equally.", "known_error": "They weren't checked against measurements. In four cells of various glasses, VASP's wavenumbers agreed within about 5 cm⁻¹ (root mean square). So small a cell describes the lowest band poorly, and overstates a localised mode's participation ratio.", "columns": ["per cent of the modes", "their mean diffusivity in mm²/s", "per cent of the conductivity at 300 K", "their mean participation ratio at Γ", "per cent of the infrared intensity at Γ, by the Born charges of every cell"], "by_wavenumber_per_cm": {"0 to 100": [8.4, 0.614, 21.9, 0.26, 0.4], "100 to 200": [15.5, 0.435, 27.5, 0.37, 2.8], "200 to 300": [15.2, 0.338, 19.5, 0.41, 7.0], "300 to 400": [13.8, 0.269, 12.7, 0.37, 12.4], "400 to 500": [11.4, 0.225, 7.6, 0.31, 11.7], "500 to 600": [8.6, 0.191, 4.0, 0.23, 9.7], "600 to 700": [6.0, 0.184, 2.2, 0.18, 9.5], "700 to 800": [5.0, 0.21, 1.7, 0.16, 11.4], "800 to 900": [4.3, 0.19, 1.0, 0.14, 9.8], "900 to 1000": [5.4, 0.2, 1.0, 0.14, 13.1], "1000 to 1100": [4.5, 0.255, 0.8, 0.14, 8.9], "1100 to 1200": [1.7, 0.145, 0.1, 0.06, 3.2], "1200 to 1300": [0.1, 0.012, 0.0, 0.03, 0.1]}}, "dielectric_response": {"method": "Perturbation theory in r²SCAN+rVV10 by our DFT code, on a shifted 2×2×2 mesh, with the ions' part from the harmonic modes at Γ. One soft mode can dominate that part in a cell, so these are medians over every cell.", "known_error": "These weren't themselves checked against measurements. In 356 oxide cells both constants were a median 2% above those of a method in VASP, whose static constant erred by about 25% against measured oxides. That one was 1.6 to 1.8 times too high for five of nine films with much La or Zr, and only 0.4 to 0.6 of the four highest measured constants, those of Nb₂O₅, SrTa₂O₆, LaLuO₃ and a bismuth borate.", "electronic_dielectric_constant": 3.45, "static_dielectric_constant": 11.6, "mean_born_charges_e": {"O": -2.14, "Si": 3.71, "Ta": 5.51, "Zr": 5.0}}, "run_times": ["r²SCAN+rVV10 relaxation, perturbation theory with a field and Allen–Feldman sums in our DFT code, 6 runs (101 to 104 atoms): 483 to 790 s each on 16 vCPUs (AMD EPYC)."]}